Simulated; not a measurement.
{"formula": "Pd4Pt3Cu2", "space_group": "C2/m", "property": "optical response and colour of a metal", "method": {"name": "r²SCAN", "program": "dft", "known_error": "In our tests on 21 metals, its reflectance near 633 nm missed the measured one by 4 percentage points in the median, but by 19 to 28 in copper, TiN and AuAl₂, and in an earlier test by 38 in VN."}, "notes": ["The spectrum is that of independent particles, without local fields or spin–orbit coupling. The free electrons' damping isn't calculated, but taken as 0.1 eV. The transitions between bands are smeared by 0.1 eV, and their lifetimes, which would smooth peaks and dips, are left out.", "A reflectance is a flat surface's at normal incidence, and the colour is that of its mirror reflection in daylight. They and ε are means over polarisations. The film is free-standing and has that mean ε, and the sunlight is AM1.5G. The sphere is far smaller than the wavelength, and a value for a range is a mean over photon energy.", "r²SCAN puts the filled d bands of Cu too high, so any transitions from them begin too low, in a true metal by some tenths of an eV.", "The lowest plasmon is taken as the first energy at which ε₁ rises through zero with an ε₂ under 2, or under 5 if that zero is sharp. The strongest peak of energy loss can lie far higher. Over 8 eV ε₁ often grazes zero, so the plasmon can be many eV wide, and another zero could have counted. Its energy hasn't been tested against measurement."], "values": {"unscreened_plasma_energy_of_free_electrons_eV": 4.78, "least_unscreened_plasma_energy_over_polarisations_eV": 3.55, "polarisation_of_plasmon_and_onset": "in the direction in which the crystal conducts best", "lowest_plasmon_eV": 23.54, "interband_onset_eV": null, "reflectance_percent": {"450 nm": 64, "550 nm": 68, "633 nm": 70, "650 nm": 71}, "permittivity_at_633_nm": {"ε1": -15, "ε2": 21}, "interband_ε2": {"0.5 eV": 142, "0.75 eV": 76, "1 eV": 49, "1.25 eV": 37, "1.5 eV": 28, "2 eV": 20, "3 eV": 11, "5 eV": 5.0}, "plasmonic_quality_−ε1/ε2_at_633_nm": 0.71, "colour_CIELAB": {"L*": 86, "a*": 0, "b*": 4, "C*": 4}, "sunlight_absorbed_by_an_opaque_piece_percent": 27, "daylight_through_a_10_nm_film_percent": 21, "width_of_hyperbolic_range_eV": 0.0, "absorption_of_a_small_sphere_in_water_um2_per_um3": {"400 to 700 nm": 15, "700 to 1350 nm": 3.1}, "mean_interband_ε2_from_800_to_2500_nm": 59}, "structure": {"cell": {"a": 13.57, "b": 2.716, "c": 9.34, "beta": 131.06}, "sites": [["Pd", "4i", 0.0487, 0, 0.7612], ["Pd", "4i", 0.333, 0, 0.6693], ["Pt", "2a", 0, 0, 0], ["Pt", "4i", 0.372, 0, 0.408], ["Cu", "4i", 0.2932, 0, 0.9189]], "relaxed_in": "r²SCAN", "starting_structure": "a calculated one from the Alexandria database"}, "ground_state": {"method": "r²SCAN", "program": "dft", "energy_above_hull_meV_per_atom": 58, "magnetic_order": "none"}, "notes_on_the_results": {"notes": ["The free electrons' plasma energy is 4.78 eV (5.9 along b, 4.6 nearly perpendicular to the ab plane and 3.6 at 3° from a). The plasmon is given for light polarised in the direction in which the crystal conducts best. That polarisation's ε₁ first rises through zero at 7.51 eV, but with an ε₂ of 2.8 that is too damped to count as a plasmon. With such a loss a zero counts only if its width is under a fifth of its energy, and this one's width is 6.37 eV. The lowest zero that is sharp, or has little loss, is the plasmon at 23.54 eV.", "For light polarised in the direction in which the crystal conducts best, the ε₂ of the transitions between bands is already over 1 at 0.3 eV, the lowest energy that is looked at, so no onset is given. A clear window, in which it stays under 1 just above the plasmon, is looked for only where the plasmon lies under 5 eV.", "At 633 nm, depending on the polarisation, the reflectance runs from 69 to 72%, a contrast of 4 points by the unrounded values.", "The absorption of a small sphere of it in water has no strong, clear peak between 0.5 and 5 eV, but rises to 100 μm² per μm³ by 5 eV. The sphere's plasmon needs ε₁ near −3.5 and a small ε₂.", "From 7.36 eV to 7.51 eV, ε₁ is negative for one polarisation and positive for another. But to count as hyperbolic it has to be larger in size than ε₂ in both, and no such range is 0.05 eV wide. Within that stretch it comes nearest at 7.43 eV, where ε is −0.09 + 2.8i along b and 0.10 + 2.7i at 28° from c.", "The remaining notes are on the crystal's structure and ground state.", "Another structure of this formula, one from Alexandria in space group C2/m too but with its atoms arranged differently, lies 44 meV per atom below the crystal."]}, "run_times": {"this_property": ["r²SCAN single point with independent-particle optics (9 atoms, 540 k-points, 162 bands, k·p interpolation between the k-points): 2.0 min on 16 vCPUs (Intel Xeon)."]}}